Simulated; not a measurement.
{"material": "amorphous Nb₀.₅Zr₀.₅O₁.₃₇N₀.₅₉ on monolayer WSe₂", "family": "amorphous insulators on monolayer channels", "design": {"channel": "WSe2", "host": "Nb", "guest": "Zr", "share": 0.5, "nitrogen": 0.3}, "what": "one periodic stack of amorphous Nb₀.₅Zr₀.₅O₁.₃₇N₀.₅₉ and monolayer WSe₂, with two interfaces", "formula": "Nb20W12Zr20H8N24O58Se24", "method": "A stack is periodic, with one perfect trigonal prismatic sheet of 12 formula units between the two faces of a film of the insulator. The film was melted and quenched alone by the learned potential PET-MAD, with every mass set to 25 u, and four hydrogens on each face, which extra anions balance (two H₂O in an oxide). Restraints kept it within 21 Å, the anions apart, and each hydrogen on an anion near its face. That potential, with D3's dispersion, laid the sheet on the film and set the stack's height. Then r²SCAN+rVV10 relaxed its atoms for up to about eight steps at Γ, and r²SCAN at one other k-point lined up the sheet and the film's middle by the potentials at their atoms. The insulator's edges are medians over 6 cells of the glass alone, which PET-MAD quenched and r²SCAN relaxed. They are from PBE0 with 1/ε∞ of exact exchange, in one snapshot of PET-MAD's zero-point and 300 K vibrations. The sheet is cut from the 2H crystal, as r²SCAN+rVV10 relaxes that. Its edges are the free sheet's in HSE06, each moved as spin–orbit coupling moves r²SCAN's. The code is our DFT code, but for the crystal, the spin–orbit shifts and the glass's ε∞, which are VASP's.", "check_against_measurements": {"summary": "This method failed its check, against 20 barriers for holes by photoemission on MoS₂ and WS₂ of one or more layers. A change of insulator was 1.31 eV off (root mean square), where 0.5 was allowed and predicting no change gives 1.28. The values were 1.0 eV off, and the worst, one each of TiO₂ and ZnO, 2.5 eV. Three changes of channel on silica were 0.95 eV off, against 0.57. Six conduction edges by internal photoemission were from 0.4 eV too low to 1.4 eV too high. These figures are from before hydrogen was tethered to the anions in the melt. The channel's gap, which the barrier for electrons subtracts, is unchecked, as are the density, the permittivity and the bonds.", "properties": {}}, "caveats": ["The barriers rest on the dipoles of the film's faces, which the potential and the assumed amount of hydrogen set, and the standard errors leave that out. The potential feels no long-range field, and nothing keeps a film unpolarised. So a stack's barriers are for the film's middle, between faces whose own can differ by 2 eV. An insulator that is grown on a sheet may meet it quite differently, and its screening of the sheet's gap isn't included.", "A stack has a gap if r²SCAN gives it over 0.3 eV at its one k-point. The others are averaged in, and the mean is unsound if they are the majority.", "By our own rule, a cell is partly crystallised if its cations' strongest Bragg peak is over half a perfect crystal's. Glassy ones have 0.15 to 0.4 of it, and some lie between.", "The hybrid's gaps of these glasses can miss those of real films by about 2 eV either way. Silica's is 9.9 eV against a measured 8.9 (Afanas'ev and Stesmans, 2000).", "The quick quench leaves defects in some films, such as molecules of water, or silicon with under four anions."], "this_stack": {"electron_barrier_ev": -0.275, "hole_barrier_ev": 1.912, "r2scan_gap_at_one_k_point_ev": 1.431}, "mean_of_all_stacks": {"electron_barrier_ev": -0.256, "hole_barrier_ev": 1.893, "percent_with_a_gap": 100.0}, "partly_crystallised": false, "strongest_bragg_peak_of_the_cations": 0.309, "closest_pair_across_without_hydrogen": {"atoms": "Se–N", "angstrom": 3.28}, "hydrogens_on_no_anion": 0, "oxygens_with_two_or_more_hydrogens": 1, "quench_ps": 14.1, "structure_from_learned_potential": {"lattice_angstrom": [[11.424, 0.0, 0.0], [-5.712, 9.894, 0.0], [0.0, 0.0, 25.8]], "sites_fractional": [["W", 0.1594, 0.6649, 0.0593], ["Se", 0.8272, 0.3322, 0.9948], ["Se", 0.8262, 0.3322, 0.1239], ["W", 0.326, 0.9979, 0.0591], ["Se", 0.9932, 0.665, 0.9945], ["Se", 0.9929, 0.6653, 0.124], ["W", 0.1578, 0.164, 0.0602], ["Se", 0.8257, 0.8317, 0.9947], ["Se", 0.8264, 0.8318, 0.1241], ["W", 0.3261, 0.4999, 0.0606], ["Se", 0.9931, 0.1652, 0.9952], ["Se", 0.9918, 0.1649, 0.1244], ["W", 0.4928, 0.8314, 0.0596], ["Se", 0.1603, 0.4982, 0.9952], ["Se", 0.1587, 0.4991, 0.1244], ["W", 0.4943, 0.3328, 0.0596], ["Se", 0.1594, 0.9991, 0.995], ["Se", 0.1583, 0.9963, 0.1233], ["W", 0.6597, 0.6653, 0.0596], ["Se", 0.3253, 0.3324, 0.9973], ["Se", 0.3265, 0.3312, 0.1245], ["W", 0.826, 0.9982, 0.0596], ["Se", 0.4924, 0.6643, 0.9953], ["Se", 0.4937, 0.6662, 0.1246], ["W", 0.6607, 0.1656, 0.0591], ["Se", 0.3265, 0.8316, 0.9949], ["Se", 0.3258, 0.8317, 0.1237], ["W", 0.8267, 0.4989, 0.0593], ["Se", 0.4931, 0.1658, 0.9949], ["Se", 0.4937, 0.1654, 0.1228], ["W", 0.9918, 0.8308, 0.0591], ["Se", 0.6597, 0.4987, 0.9949], ["Se", 0.6603, 0.4988, 0.1241], ["W", 0.993, 0.3321, 0.0597], ["Se", 0.6597, 0.9981, 0.995], ["Se", 0.6593, 0.9986, 0.1239], ["O", 0.9231, 0.5525, 0.8206], ["Nb", 0.3622, 0.5698, 0.4557], ["Nb", 0.196, 0.3054, 0.5663], ["O", 0.142, 0.2103, 0.2664], ["N", 0.0068, 0.1807, 0.4376], ["Zr", 0.5411, 0.8847, 0.4707], ["O", 0.4248, 0.1402, 0.5799], ["N", 0.3602, 0.8419, 0.7198], ["O", 0.6277, 0.6402, 0.3477], ["O", 0.7979, 0.5057, 0.5793], ["Zr", 0.5698, 0.7768, 0.3501], ["N", 0.9655, 0.9873, 0.6782], ["O", 0.2949, 0.8229, 0.5852], ["O", 0.0099, 0.4919, 0.5172], ["N", 0.3103, 0.0744, 0.6874], ["O", 0.7303, 0.8444, 0.7257], ["N", 0.8754, 0.7433, 0.5148], ["O", 0.5621, 0.4513, 0.7865], ["Zr", 0.6347, 0.6544, 0.7641], ["O", 0.0021, 0.9247, 0.4216], ["O", 0.321, 0.5934, 0.6964], ["O", 0.8115, 0.5637, 0.7311], ["Zr", 0.1608, 0.1182, 0.4382], ["O", 0.2901, 0.7791, 0.3256], ["Zr", 0.2756, 0.1685, 0.3096], ["O", 0.6024, 0.4699, 0.5058], ["Nb", 0.5784, 0.0337, 0.2751], ["O", 0.5714, 0.8652, 0.2837], ["O", 0.751, 0.167, 0.2511], ["Nb", 0.9693, 0.7073, 0.5773], ["N", 0.8549, 0.3009, 0.4319], ["Zr", 0.7351, 0.5084, 0.6567], ["Nb", 0.8402, 0.1289, 0.4119], ["O", 0.63, 0.0299, 0.749], ["O", 0.1335, 0.2882, 0.7155], ["O", 0.797, 0.9492, 0.5872], ["Nb", 0.2717, 0.9465, 0.7556], ["N", 0.9872, 0.1165, 0.8147], ["N", 0.3658, 0.3003, 0.8759], ["O", 0.8412, 0.3068, 0.7701], ["O", 0.3328, 0.7302, 0.4879], ["Zr", 0.017, 0.2777, 0.7811], ["N", 0.4904, 0.7132, 0.778], ["N", 0.1625, 0.4656, 0.8188], ["O", 0.1106, 0.7506, 0.517], ["N", 0.9742, 0.5178, 0.3461], ["Nb", 0.0141, 0.7908, 0.4591], ["O", 0.7467, 0.0375, 0.4784], ["Nb", 0.6699, 0.6541, 0.5207], ["O", 0.6084, 0.2785, 0.7186], ["O", 0.5451, 0.0942, 0.3376], ["Nb", 0.159, 0.5967, 0.3601], ["O", 0.6282, 0.3064, 0.8466], ["Nb", 0.5342, 0.853, 0.7262], ["O", 0.8599, 0.7139, 0.6376], ["O", 0.4558, 0.0189, 0.2299], ["Nb", 0.0182, 0.1885, 0.6632], ["O", 0.8258, 0.3881, 0.6615], ["O", 0.8474, 0.1861, 0.6322], ["O", 0.8848, 0.1353, 0.7216], ["O", 0.7347, 0.2588, 0.5552], ["O", 0.0935, 0.3617, 0.6179], ["Zr", 0.5986, 0.3178, 0.5468], ["N", 0.097, 0.9315, 0.7601], ["Zr", 0.2185, 0.6926, 0.6618], ["O", 0.3145, 0.128, 0.2299], ["O", 0.3061, 0.622, 0.5984], ["Zr", 0.2719, 0.9603, 0.5492], ["Zr", 0.7504, 0.0785, 0.5572], ["N", 0.0594, 0.6067, 0.6037], ["O", 0.1941, 0.7748, 0.7973], ["N", 0.1791, 0.222, 0.3652], ["Nb", 0.0891, 0.277, 0.321], ["Nb", 0.5146, 0.1681, 0.4087], ["Zr", 0.7446, 0.4056, 0.7841], ["N", 0.5487, 0.6981, 0.4782], ["N", 0.8328, 0.7585, 0.7989], ["O", 0.163, 0.5031, 0.4196], ["Nb", 0.0326, 0.3521, 0.4811], ["O", 0.3754, 0.1018, 0.797], ["Zr", 0.9265, 0.9645, 0.7646], ["Zr", 0.4429, 0.5876, 0.6386], ["O", 0.364, 0.4149, 0.5944], ["Zr", 0.2621, 0.6336, 0.7723], ["O", 0.8832, 0.6055, 0.4326], ["Zr", 0.0027, 0.71, 0.76], ["N", 0.1011, 0.9042, 0.5916], ["O", 0.5772, 0.0872, 0.6513], ["N", 0.3396, 0.1233, 0.3889], ["N", 0.9668, 0.2396, 0.5371], ["O", 0.1828, 0.4702, 0.3154], ["N", 0.2279, 0.4684, 0.512], ["O", 0.2009, 0.9547, 0.3133], ["O", 0.6771, 0.9355, 0.3922], ["Nb", 0.1166, 0.9566, 0.6645], ["N", 0.1131, 0.7965, 0.6885], ["O", 0.8989, 0.1727, 0.3359], ["Zr", 0.5267, 0.4501, 0.3682], ["O", 0.5615, 0.3571, 0.6243], ["Nb", 0.4605, 0.2829, 0.8255], ["O", 0.3968, 0.4411, 0.4235], ["O", 0.1435, 0.1633, 0.6161], ["Zr", 0.9216, 0.3892, 0.593], ["N", 0.1444, 0.7567, 0.4066], ["O", 0.5596, 0.801, 0.6553], ["Nb", 0.2834, 0.8973, 0.3743], ["Nb", 0.8392, 0.4461, 0.398], ["Nb", 0.2026, 0.6374, 0.5431], ["N", 0.642, 0.3593, 0.3843], ["O", 0.551, 0.9589, 0.5385], ["O", 0.4388, 0.3483, 0.3064], ["N", 0.623, 0.6622, 0.5873], ["O", 0.5255, 0.2016, 0.4792], ["O", 0.3993, 0.6843, 0.3905], ["O", 0.6017, 0.5877, 0.6877], ["Zr", 0.7558, 0.824, 0.6448], ["Nb", 0.4832, 0.177, 0.6581], ["O", 0.0995, 0.5846, 0.7266], ["O", 0.216, 0.2137, 0.5083], ["Zr", 0.7462, 0.1933, 0.7014], ["O", 0.1977, 0.9745, 0.4771], ["O", 0.444, 0.9631, 0.4223], ["H", 0.3755, 0.087, 0.2244], ["H", 0.3261, 0.1904, 0.2025], ["H", 0.8197, 0.1853, 0.2776], ["H", 0.1759, 0.896, 0.2835], ["H", 0.2033, 0.4484, 0.8511], ["H", 0.3111, 0.3067, 0.9052], ["H", 0.9873, 0.5255, 0.8322], ["H", 0.8475, 0.7614, 0.8381]]}, "structure_after_r2scan": {"lattice_angstrom": [[11.424, 0.0, 0.0], [-5.712, 9.894, 0.0], [0.0, 0.0, 25.8]], "sites_fractional": [["W", 0.087, 0.6697, 0.0451], ["Se", 0.7541, 0.3361, 0.98], ["Se", 0.7536, 0.3365, 0.1099], ["W", 0.2534, 0.0029, 0.045], ["Se", 0.9204, 0.6696, 0.9801], ["Se", 0.9198, 0.6694, 0.1095], ["W", 0.0856, 0.1684, 0.0454], ["Se", 0.7536, 0.8363, 0.9801], ["Se", 0.7536, 0.8361, 0.1096], ["W", 0.2534, 0.5041, 0.0457], ["Se", 0.9203, 0.1697, 0.9803], ["Se", 0.9195, 0.1693, 0.1101], ["W", 0.4207, 0.8368, 0.0452], ["Se", 0.087, 0.5031, 0.9805], ["Se", 0.0864, 0.5032, 0.1102], ["W", 0.4208, 0.3365, 0.0448], ["Se", 0.0872, 0.0034, 0.9801], ["Se", 0.0866, 0.0023, 0.1099], ["W", 0.587, 0.6692, 0.0449], ["Se", 0.2515, 0.3366, 0.9818], ["Se", 0.2537, 0.3358, 0.11], ["W", 0.7536, 0.003, 0.0449], ["Se", 0.4198, 0.6695, 0.9805], ["Se", 0.4212, 0.6704, 0.11], ["W", 0.588, 0.1696, 0.045], ["Se", 0.2538, 0.8363, 0.9803], ["Se", 0.2537, 0.8365, 0.1099], ["W", 0.7532, 0.5025, 0.0448], ["Se", 0.4207, 0.1689, 0.9804], ["Se", 0.4214, 0.1702, 0.1091], ["W", 0.9204, 0.8365, 0.0448], ["Se", 0.5867, 0.5027, 0.9798], ["Se", 0.587, 0.5027, 0.1096], ["W", 0.9203, 0.3363, 0.0452], ["Se", 0.5871, 0.0029, 0.9801], ["Se", 0.5877, 0.0033, 0.11], ["O", 0.9434, 0.5482, 0.8264], ["Nb", 0.3874, 0.5673, 0.4633], ["Nb", 0.2265, 0.3033, 0.5728], ["O", 0.1554, 0.2166, 0.2717], ["N", 0.0151, 0.1698, 0.4412], ["Zr", 0.5517, 0.8739, 0.4687], ["O", 0.446, 0.1373, 0.5848], ["N", 0.3806, 0.837, 0.7239], ["O", 0.6045, 0.6493, 0.3392], ["O", 0.819, 0.5027, 0.583], ["Zr", 0.5528, 0.79, 0.3445], ["N", 0.9862, 0.9823, 0.6804], ["O", 0.3198, 0.8092, 0.5938], ["O", 0.0292, 0.4807, 0.5216], ["N", 0.3301, 0.0685, 0.6912], ["O", 0.751, 0.839, 0.7302], ["N", 0.9072, 0.7509, 0.5208], ["O", 0.5911, 0.4489, 0.7887], ["Zr", 0.6566, 0.6512, 0.7703], ["O", 0.0274, 0.921, 0.4268], ["O", 0.3514, 0.5912, 0.7029], ["O", 0.8381, 0.5592, 0.7345], ["Zr", 0.1818, 0.111, 0.443], ["O", 0.3442, 0.7826, 0.3331], ["Zr", 0.2873, 0.1662, 0.3109], ["O", 0.6266, 0.4745, 0.5093], ["Nb", 0.6213, 0.0827, 0.2772], ["O", 0.604, 0.9104, 0.2815], ["O", 0.7956, 0.2181, 0.2545], ["Nb", 0.0053, 0.7154, 0.5829], ["N", 0.8599, 0.2892, 0.4376], ["Zr", 0.76, 0.5111, 0.6601], ["Nb", 0.8484, 0.1202, 0.4158], ["O", 0.6512, 0.0213, 0.7518], ["O", 0.1518, 0.2859, 0.7172], ["O", 0.7952, 0.9407, 0.5912], ["Nb", 0.2909, 0.9398, 0.7586], ["N", 0.0085, 0.115, 0.8181], ["N", 0.3843, 0.301, 0.8731], ["O", 0.8628, 0.3022, 0.7729], ["O", 0.3498, 0.7238, 0.4966], ["Zr", 0.0385, 0.2766, 0.7843], ["N", 0.5123, 0.7106, 0.7841], ["N", 0.1829, 0.4587, 0.8245], ["O", 0.1369, 0.7411, 0.5214], ["N", 0.9919, 0.5071, 0.3543], ["Nb", 0.0436, 0.7921, 0.4669], ["O", 0.752, 0.017, 0.4835], ["Nb", 0.6982, 0.6553, 0.5277], ["O", 0.624, 0.2647, 0.7251], ["O", 0.5872, 0.1177, 0.3449], ["Nb", 0.1764, 0.5934, 0.3689], ["O", 0.6463, 0.2985, 0.8492], ["Nb", 0.5518, 0.8442, 0.73], ["O", 0.893, 0.7193, 0.6422], ["O", 0.497, 0.0802, 0.2361], ["Nb", 0.0354, 0.1814, 0.6658], ["O", 0.841, 0.3814, 0.6651], ["O", 0.8666, 0.1819, 0.6364], ["O", 0.9049, 0.1268, 0.7249], ["O", 0.7435, 0.2529, 0.5607], ["O", 0.1127, 0.3506, 0.6174], ["Zr", 0.6147, 0.3202, 0.5523], ["N", 0.116, 0.9289, 0.7631], ["Zr", 0.2401, 0.6819, 0.668], ["O", 0.2991, 0.1152, 0.2285], ["O", 0.3233, 0.6034, 0.6047], ["Zr", 0.3332, 0.9529, 0.5498], ["Zr", 0.7476, 0.0693, 0.5605], ["N", 0.0797, 0.5991, 0.6082], ["O", 0.2121, 0.7692, 0.802], ["N", 0.1977, 0.2201, 0.3702], ["Nb", 0.1086, 0.2818, 0.3282], ["Nb", 0.5343, 0.1809, 0.4121], ["Zr", 0.768, 0.4023, 0.7894], ["N", 0.5677, 0.6926, 0.4895], ["N", 0.8577, 0.7562, 0.8037], ["O", 0.1804, 0.4995, 0.4264], ["Nb", 0.049, 0.3363, 0.487], ["O", 0.3931, 0.0922, 0.8009], ["Zr", 0.948, 0.9627, 0.7686], ["Zr", 0.4687, 0.5832, 0.6446], ["O", 0.3952, 0.407, 0.599], ["Zr", 0.2838, 0.6285, 0.7799], ["O", 0.9146, 0.6021, 0.4421], ["Zr", 0.0223, 0.7085, 0.7664], ["N", 0.1429, 0.9006, 0.5956], ["O", 0.5998, 0.0827, 0.6531], ["N", 0.3549, 0.1191, 0.3908], ["N", 0.9578, 0.2248, 0.54], ["O", 0.2145, 0.4766, 0.3236], ["N", 0.2461, 0.4585, 0.5173], ["O", 0.2327, 0.9547, 0.3133], ["O", 0.6798, 0.9292, 0.393], ["Nb", 0.139, 0.9489, 0.6678], ["N", 0.1382, 0.7899, 0.6952], ["O", 0.9163, 0.1769, 0.3417], ["Zr", 0.5436, 0.4648, 0.3648], ["O", 0.5844, 0.3534, 0.6309], ["Nb", 0.4806, 0.2769, 0.8256], ["O", 0.4196, 0.4472, 0.423], ["O", 0.1628, 0.1551, 0.6192], ["Zr", 0.9323, 0.3804, 0.596], ["N", 0.1715, 0.7612, 0.4066], ["O", 0.5805, 0.7937, 0.659], ["Nb", 0.3132, 0.9019, 0.3756], ["Nb", 0.8541, 0.4435, 0.4061], ["Nb", 0.2188, 0.6216, 0.5498], ["N", 0.6614, 0.3772, 0.3888], ["O", 0.5403, 0.9716, 0.533], ["O", 0.4526, 0.3413, 0.3081], ["N", 0.6534, 0.6514, 0.5955], ["O", 0.5391, 0.2079, 0.4828], ["O", 0.4278, 0.7044, 0.4078], ["O", 0.6261, 0.5845, 0.6936], ["Zr", 0.7807, 0.8238, 0.6496], ["Nb", 0.5058, 0.173, 0.6638], ["O", 0.1259, 0.5728, 0.7318], ["O", 0.23, 0.2139, 0.5102], ["Zr", 0.766, 0.1862, 0.7057], ["O", 0.2236, 0.9711, 0.4843], ["O", 0.4655, 0.9721, 0.4253], ["H", 0.3812, 0.1042, 0.2235], ["H", 0.291, 0.1691, 0.2017], ["H", 0.8595, 0.2224, 0.2807], ["H", 0.2069, 0.8992, 0.2826], ["H", 0.2232, 0.4376, 0.8561], ["H", 0.3208, 0.2994, 0.9009], ["H", 0.0087, 0.524, 0.8392], ["H", 0.8719, 0.7572, 0.8429]]}, "definitions": "The barrier for holes is the channel's valence edge less the insulator's, and that for electrons is the insulator's conduction edge less the channel's. By our own rule, the glass's valence edge passes over one filled level for every 20 anions, which in oxides usually puts it 0.2 to 0.7 eV under the highest, and with nitrogen can put it further. Its conduction edge passes over up to as many empty levels that are spread over fewer than ten atoms.", "run_times": ["r²SCAN and HSE06 on the channel in our DFT code, 2 runs (3 to 12 atoms): 24 to 45 s each on 16 vCPUs (AMD EPYC, Intel Xeon).", "melt, quench and vibrations of the glass with PET-MAD, 6 runs (101 atoms): 1,471 to 3,587 s each on 4 vCPUs (AMD EPYC).", "r²SCAN relaxation of the glass in our DFT code, 6 runs (101 atoms): 143 to 1,300 s each on 16 vCPUs (AMD EPYC, Intel Xeon).", "levels of the glass in our DFT code, once with HSE06 and twice with dielectric-dependent PBE0, 6 runs (101 atoms): 214 to 503 s each on 16 vCPUs (AMD EPYC, Intel Xeon).", "melt and quench of the film with PET-MAD, 16 runs (130 atoms): 1,926 to 2,687 s each on 4 vCPUs (AMD EPYC).", "relaxation of the sheet on the film with PET-MAD and D3, 16 runs (166 atoms): 415 to 777 s each on 4 vCPUs (AMD EPYC).", "r²SCAN+rVV10 relaxation of the stack in our DFT code, 16 runs (166 atoms): 71 to 178 s each on 16 vCPUs (AMD EPYC, Intel Xeon)."]}